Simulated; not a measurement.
{"material": "amorphous Al₀.₈Sm₀.₂O₁.₅ on GaN", "family": "amorphous insulators on GaN and silicon carbide", "design": {"channel": "GaN", "host": "Al", "guest": "Sm", "share": 0.2, "nitrogen": 0}, "what": "one periodic stack of amorphous Al₀.₈Sm₀.₂O₁.₅ and GaN(0001), with two interfaces", "formula": "Al40Ga120Sm10H18N120O84", "method": "Quenched from the melt with the learned potential PET-MAD, and partly relaxed in r²SCAN (our DFT code) with the channel's inner planes held. The barriers use this stack's line-up, HSE06 edges for the channel, and dielectric-dependent PBE0 edges for the vibrating glass. The channel is two mirrored halves, whose backs are capped with hydrogen and face each other across a gap.", "check_against_measurements": {"summary": "Barriers for holes were compared with 18 photoemission values from three groups, mostly of simple oxides on GaN. A change of insulator within one group's values was 0.63 eV off, against 1.03 eV for predicting no change, but among the metal oxides alone it was hardly better than predicting no change. Barriers for electrons failed the same check (1.6 eV off, no better than no change), and oxynitrides, the interface's own dipole and the other properties are unchecked.", "properties": {"barrier for holes": {"bar": "missed, with an error in a change of 0.63 eV, where 0.5 was allowed and predicting no change gives 1.03", "least_change_taken_as_resolved": "0.65 eV"}}, "failed": {"barrier for electrons": "an error in a change of 1.63 eV, against a bar of 0.50 and 1.60 for predicting no change"}}, "known_limit": "Against 12 measured cases on GaN and SiC, ten of this method's conduction edges were within about 0.8 eV, as often high as low. MgO's was about 3 eV too low, and that of an oxide of Al and Ti 1.5 eV too high. So a change in the barrier for electrons between insulators was no better than predicting none. Where our DFT code holds a lanthanide's 4f shell in the core, it uses pslibrary's PAW files with an added f projector. That projector was set by agreement with VASP, so a repeat in VASP isn't wholly independent.", "caveats": ["The learned potential treated Sm as Y. DFT has Sm with its 4f shell in the core, so the edges leave out any 4f levels.", "By our own rule, a cell is partly crystallised if its cations' strongest Bragg peak is over half a perfect crystal's. Glassy ones have 0.15 to 0.4 of it, and some lie between.", "The hybrid's gaps of these glasses can miss those of real films by about 2 eV either way. Silica's is 9.9 eV against a measured 8.9 (Afanas'ev and Stesmans, 2000), and MgO's barriers on GaN are 2.3 eV for holes and 0.1 for electrons, against a measured 1.2 and 2.8 (Supardan and colleagues, 2019)."], "against_photoemission": "This very pair wasn't compared. In the check's Al₂O₃ on GaN, the insulator's conduction edge over the channel's valence edge is 0.13 eV above the median of 3 series of measurements (whose values span 0.8 eV), and the barrier for holes is within 0.1 eV of the median of 2 series of measurements (whose values span 0.8 eV). This design may miss by another amount.", "quench_ps": 13.8, "partly_crystallised": false, "strongest_bragg_peak_of_the_cations": 0.225, "barriers_ev": {"electrons": 2.525, "holes": 1.087}, "r2scan_gap_at_one_k_point_ev": 1.903, "largest_force_left_ev_angstrom": 0.093, "structure_from_learned_potential": {"lattice_angstrom": [[9.567, 5.524, 0.0], [-9.567, 5.524, 0.0], [0.0, 0.0, 47.771]], "sites_fractional": [["Ga", 0.001, 0.5012, 0.5884], ["Ga", 0.1723, 0.8397, 0.5868], ["Ga", 0.9989, 0.9928, 0.5858], ["Ga", 0.1561, 0.3209, 0.5884], ["Ga", 0.3293, 0.6565, 0.5913], ["Ga", 0.3381, 0.17, 0.5868], ["Ga", 0.4987, 0.4916, 0.5881], ["Ga", 0.6596, 0.8232, 0.5869], ["Ga", 0.4968, 0.997, 0.5837], ["Ga", 0.6715, 0.3354, 0.5872], ["Ga", 0.837, 0.6632, 0.5873], ["Ga", 0.8277, 0.1579, 0.587], ["N", 0.1714, 0.6688, 0.5756], ["N", 0.3351, 0.0034, 0.5722], ["N", 0.1659, 0.1621, 0.5744], ["N", 0.3276, 0.4901, 0.5756], ["N", 0.4933, 0.8246, 0.5738], ["N", 0.5043, 0.3336, 0.5729], ["N", 0.6664, 0.6609, 0.5748], ["N", 0.8293, 0.9915, 0.5738], ["N", 0.6673, 0.1655, 0.5738], ["N", 0.8373, 0.4994, 0.5731], ["N", 0.0014, 0.8304, 0.5728], ["N", 0.9944, 0.3283, 0.5746], ["Ga", 0.1681, 0.6671, 0.534], ["Ga", 0.333, 0.0005, 0.5321], ["Ga", 0.1671, 0.1666, 0.5331], ["Ga", 0.3326, 0.499, 0.534], ["Ga", 0.4983, 0.8309, 0.533], ["Ga", 0.5009, 0.3338, 0.5327], ["Ga", 0.6669, 0.6656, 0.5334], ["Ga", 0.8326, 0.9988, 0.5328], ["Ga", 0.6674, 0.1676, 0.5327], ["Ga", 0.8342, 0.5001, 0.5328], ["Ga", 0.0002, 0.8326, 0.5325], ["Ga", 0.9993, 0.3331, 0.5334], ["N", 0.0, 0.5, 0.5196], ["N", 0.1667, 0.8333, 0.5196], ["N", 0.0, 0.0, 0.5196], ["N", 0.1667, 0.3333, 0.5196], ["N", 0.3333, 0.6667, 0.5196], ["N", 0.3333, 0.1667, 0.5196], ["N", 0.5, 0.5, 0.5196], ["N", 0.6667, 0.8333, 0.5196], ["N", 0.5, 0.0, 0.5196], ["N", 0.6667, 0.3333, 0.5196], ["N", 0.8333, 0.6667, 0.5196], ["N", 0.8333, 0.1667, 0.5196], ["Ga", 0.0, 0.5, 0.4786], ["Ga", 0.1667, 0.8333, 0.4786], ["Ga", 0.0, 0.0, 0.4786], ["Ga", 0.1667, 0.3333, 0.4786], ["Ga", 0.3333, 0.6667, 0.4786], ["Ga", 0.3333, 0.1667, 0.4786], ["Ga", 0.5, 0.5, 0.4786], ["Ga", 0.6667, 0.8333, 0.4786], ["Ga", 0.5, 0.0, 0.4786], ["Ga", 0.6667, 0.3333, 0.4786], ["Ga", 0.8333, 0.6667, 0.4786], ["Ga", 0.8333, 0.1667, 0.4786], ["N", 0.1667, 0.6667, 0.4652], ["N", 0.3333, 1.0, 0.4652], ["N", 0.1667, 0.1667, 0.4652], ["N", 0.3333, 0.5, 0.4652], ["N", 0.5, 0.8333, 0.4652], ["N", 0.5, 0.3333, 0.4652], ["N", 0.6667, 0.6667, 0.4652], ["N", 0.8333, 1.0, 0.4652], ["N", 0.6667, 0.1667, 0.4652], ["N", 0.8333, 0.5, 0.4652], ["N", 0.0, 0.8333, 0.4652], ["N", 1.0, 0.3333, 0.4652], ["Ga", 0.1667, 0.6667, 0.4242], ["Ga", 0.3333, 1.0, 0.4242], ["Ga", 0.1667, 0.1667, 0.4242], ["Ga", 0.3333, 0.5, 0.4242], ["Ga", 0.5, 0.8333, 0.4242], ["Ga", 0.5, 0.3333, 0.4242], ["Ga", 0.6667, 0.6667, 0.4242], ["Ga", 0.8333, 1.0, 0.4242], ["Ga", 0.6667, 0.1667, 0.4242], ["Ga", 0.8333, 0.5, 0.4242], ["Ga", 0.0, 0.8333, 0.4242], ["Ga", 1.0, 0.3333, 0.4242], ["N", 0.0, 0.5, 0.4108], ["N", 0.1667, 0.8333, 0.4108], ["N", 0.0, 0.0, 0.4108], ["N", 0.1667, 0.3333, 0.4108], ["N", 0.3333, 0.6667, 0.4108], ["N", 0.3333, 0.1667, 0.4108], ["N", 0.5, 0.5, 0.4108], ["N", 0.6667, 0.8333, 0.4108], ["N", 0.5, 0.0, 0.4108], ["N", 0.6667, 0.3333, 0.4108], ["N", 0.8333, 0.6667, 0.4108], ["N", 0.8333, 0.1667, 0.4108], ["Ga", 0.0, 0.5, 0.3699], ["Ga", 0.1667, 0.8333, 0.3699], ["Ga", 0.0, 0.0, 0.3699], ["Ga", 0.1667, 0.3333, 0.3699], ["Ga", 0.3333, 0.6667, 0.3699], ["Ga", 0.3333, 0.1667, 0.3699], ["Ga", 0.5, 0.5, 0.3699], ["Ga", 0.6667, 0.8333, 0.3699], ["Ga", 0.5, 0.0, 0.3699], ["Ga", 0.6667, 0.3333, 0.3699], ["Ga", 0.8333, 0.6667, 0.3699], ["Ga", 0.8333, 0.1667, 0.3699], ["N", 0.1667, 0.6667, 0.3565], ["N", 0.3333, 1.0, 0.3565], ["N", 0.1667, 0.1667, 0.3565], ["N", 0.3333, 0.5, 0.3565], ["N", 0.5, 0.8333, 0.3565], ["N", 0.5, 0.3333, 0.3565], ["N", 0.6667, 0.6667, 0.3565], ["N", 0.8333, 1.0, 0.3565], ["N", 0.6667, 0.1667, 0.3565], ["N", 0.8333, 0.5, 0.3565], ["N", 0.0, 0.8333, 0.3565], ["N", 1.0, 0.3333, 0.3565], ["H", 0.3333, 1.0, 0.3351], ["H", 0.1667, 0.1667, 0.3351], ["H", 0.3333, 0.5, 0.3351], ["H", 0.5, 0.8333, 0.3351], ["H", 0.6667, 0.6667, 0.3351], ["H", 0.6667, 0.1667, 0.3351], ["H", 0.8333, 0.5, 0.3351], ["H", 0.0, 0.8333, 0.3351], ["H", 1.0, 0.3333, 0.3351], ["Ga", 0.0023, 0.5091, 0.0029], ["Ga", 0.1792, 0.84, 0.999], ["Ga", 0.008, 0.0, 0.0014], ["Ga", 0.1627, 0.3409, 0.9969], ["Ga", 0.3382, 0.6751, 0.9979], ["Ga", 0.3349, 0.168, 0.001], ["Ga", 0.4945, 0.499, 0.998], ["Ga", 0.667, 0.8371, 0.0069], ["Ga", 0.5076, 0.0139, 0.0001], ["Ga", 0.6676, 0.34, 0.0018], ["Ga", 0.8364, 0.6702, 0.0026], ["Ga", 0.8369, 0.1683, 0.0002], ["N", 0.1737, 0.6727, 0.0137], ["N", 0.3406, 0.0067, 0.015], ["N", 0.1679, 0.1752, 0.0122], ["N", 0.3315, 0.5034, 0.0118], ["N", 0.5033, 0.8425, 0.0137], ["N", 0.5004, 0.3385, 0.0139], ["N", 0.6634, 0.6668, 0.0127], ["N", 0.8386, 0.0011, 0.0137], ["N", 0.6755, 0.1769, 0.0141], ["N", 0.8328, 0.5038, 0.0152], ["N", 0.0071, 0.834, 0.0142], ["N", 0.9997, 0.3372, 0.0134], ["Ga", 0.1685, 0.6685, 0.0543], ["Ga", 0.3341, 0.0006, 0.0548], ["Ga", 0.1677, 0.1692, 0.0538], ["Ga", 0.3325, 0.5002, 0.0532], ["Ga", 0.4979, 0.8342, 0.0549], ["Ga", 0.4997, 0.3337, 0.0544], ["Ga", 0.6654, 0.6645, 0.055], ["Ga", 0.8355, 0.0017, 0.0553], ["Ga", 0.6677, 0.1679, 0.0546], ["Ga", 0.8331, 0.4996, 0.0554], ["Ga", 0.0022, 0.8335, 0.0547], ["Ga", 0.0007, 0.3337, 0.0543], ["N", 0.0, 0.5, 0.0678], ["N", 0.1667, 0.8333, 0.0678], ["N", 0.0, 0.0, 0.0678], ["N", 0.1667, 0.3333, 0.0678], ["N", 0.3333, 0.6667, 0.0678], ["N", 0.3333, 0.1667, 0.0678], ["N", 0.5, 0.5, 0.0678], ["N", 0.6667, 0.8333, 0.0678], ["N", 0.5, 0.0, 0.0678], ["N", 0.6667, 0.3333, 0.0678], ["N", 0.8333, 0.6667, 0.0678], ["N", 0.8333, 0.1667, 0.0678], ["Ga", 0.0, 0.5, 0.1087], ["Ga", 0.1667, 0.8333, 0.1087], ["Ga", 0.0, 0.0, 0.1087], ["Ga", 0.1667, 0.3333, 0.1087], ["Ga", 0.3333, 0.6667, 0.1087], ["Ga", 0.3333, 0.1667, 0.1087], ["Ga", 0.5, 0.5, 0.1087], ["Ga", 0.6667, 0.8333, 0.1087], ["Ga", 0.5, 0.0, 0.1087], ["Ga", 0.6667, 0.3333, 0.1087], ["Ga", 0.8333, 0.6667, 0.1087], ["Ga", 0.8333, 0.1667, 0.1087], ["N", 0.1667, 0.6667, 0.1221], ["N", 0.3333, 1.0, 0.1221], ["N", 0.1667, 0.1667, 0.1221], ["N", 0.3333, 0.5, 0.1221], ["N", 0.5, 0.8333, 0.1221], ["N", 0.5, 0.3333, 0.1221], ["N", 0.6667, 0.6667, 0.1221], ["N", 0.8333, 1.0, 0.1221], ["N", 0.6667, 0.1667, 0.1221], ["N", 0.8333, 0.5, 0.1221], ["N", 0.0, 0.8333, 0.1221], ["N", 1.0, 0.3333, 0.1221], ["Ga", 0.1667, 0.6667, 0.1631], ["Ga", 0.3333, 1.0, 0.1631], ["Ga", 0.1667, 0.1667, 0.1631], ["Ga", 0.3333, 0.5, 0.1631], ["Ga", 0.5, 0.8333, 0.1631], ["Ga", 0.5, 0.3333, 0.1631], ["Ga", 0.6667, 0.6667, 0.1631], ["Ga", 0.8333, 1.0, 0.1631], ["Ga", 0.6667, 0.1667, 0.1631], ["Ga", 0.8333, 0.5, 0.1631], ["Ga", 0.0, 0.8333, 0.1631], ["Ga", 1.0, 0.3333, 0.1631], ["N", 0.0, 0.5, 0.1765], ["N", 0.1667, 0.8333, 0.1765], ["N", 0.0, 0.0, 0.1765], ["N", 0.1667, 0.3333, 0.1765], ["N", 0.3333, 0.6667, 0.1765], ["N", 0.3333, 0.1667, 0.1765], ["N", 0.5, 0.5, 0.1765], ["N", 0.6667, 0.8333, 0.1765], ["N", 0.5, 0.0, 0.1765], ["N", 0.6667, 0.3333, 0.1765], ["N", 0.8333, 0.6667, 0.1765], ["N", 0.8333, 0.1667, 0.1765], ["Ga", 0.0, 0.5, 0.2175], ["Ga", 0.1667, 0.8333, 0.2175], ["Ga", 0.0, 0.0, 0.2175], ["Ga", 0.1667, 0.3333, 0.2175], ["Ga", 0.3333, 0.6667, 0.2175], ["Ga", 0.3333, 0.1667, 0.2175], ["Ga", 0.5, 0.5, 0.2175], ["Ga", 0.6667, 0.8333, 0.2175], ["Ga", 0.5, 0.0, 0.2175], ["Ga", 0.6667, 0.3333, 0.2175], ["Ga", 0.8333, 0.6667, 0.2175], ["Ga", 0.8333, 0.1667, 0.2175], ["N", 0.1667, 0.6667, 0.2309], ["N", 0.3333, 1.0, 0.2309], ["N", 0.1667, 0.1667, 0.2309], ["N", 0.3333, 0.5, 0.2309], ["N", 0.5, 0.8333, 0.2309], ["N", 0.5, 0.3333, 0.2309], ["N", 0.6667, 0.6667, 0.2309], ["N", 0.8333, 1.0, 0.2309], ["N", 0.6667, 0.1667, 0.2309], ["N", 0.8333, 0.5, 0.2309], ["N", 0.0, 0.8333, 0.2309], ["N", 1.0, 0.3333, 0.2309], ["H", 0.3333, 1.0, 0.2522], ["H", 0.1667, 0.1667, 0.2522], ["H", 0.3333, 0.5, 0.2522], ["H", 0.5, 0.8333, 0.2522], ["H", 0.6667, 0.6667, 0.2522], ["H", 0.6667, 0.1667, 0.2522], ["H", 0.8333, 0.5, 0.2522], ["H", 0.0, 0.8333, 0.2522], ["H", 1.0, 0.3333, 0.2522], ["O", 0.2523, 0.54, 0.7989], ["O", 0.0956, 0.1726, 0.739], ["O", 0.9207, 0.3588, 0.6744], ["O", 0.9521, 0.8682, 0.8736], ["Al", 0.9028, 0.34, 0.836], ["Al", 0.9761, 0.7334, 0.8919], ["Al", 0.8208, 0.8954, 0.8886], ["O", 0.9486, 0.6587, 0.7622], ["Sm", 0.1012, 0.5713, 0.7758], ["Al", 0.5433, 0.3445, 0.6447], ["Al", 0.0402, 0.2921, 0.7495], ["O", 0.7684, 0.6852, 0.7189], ["Al", 0.6979, 0.0641, 0.7394], ["Al", 0.6725, 0.6361, 0.6848], ["Al", 0.0963, 0.1657, 0.6995], ["O", 0.8061, 0.2946, 0.869], ["O", 0.4914, 0.6014, 0.6797], ["Al", 0.3126, 0.9261, 0.7442], ["O", 0.2892, 0.187, 0.8646], ["O", 0.1317, 0.8147, 0.7229], ["Al", 0.3657, 0.3709, 0.8614], ["O", 0.5091, 0.9579, 0.7471], ["O", 0.5087, 0.187, 0.6646], ["Al", 0.4526, 0.7949, 0.7627], ["Al", 0.9227, 0.7749, 0.7824], ["Al", 0.4878, 0.6286, 0.6427], ["Sm", 0.416, 0.8973, 0.9317], ["O", 0.3883, 0.6864, 0.8494], ["O", 0.5589, 0.0536, 0.9634], ["O", 0.3495, 0.1659, 0.963], ["Sm", 0.8636, 0.5151, 0.6554], ["O", 0.1804, 0.1988, 0.8017], ["O", 0.1802, 0.1271, 0.9209], ["Al", 0.016, 0.8422, 0.6383], ["O", 0.3715, 0.7018, 0.9609], ["O", 0.8829, 0.5065, 0.7105], ["Sm", 0.6921, 0.3971, 0.886], ["O", 0.5483, 0.4527, 0.8647], ["O", 0.0231, 0.9746, 0.9635], ["O", 0.1601, 0.4669, 0.7426], ["Al", 0.3709, 0.0392, 0.6402], ["Al", 0.4865, 0.3206, 0.9484], ["O", 0.2834, 0.0732, 0.7554], ["O", 0.8439, 0.3488, 0.9321], ["Al", 0.7342, 0.1132, 0.8804], ["Al", 0.6202, 0.9631, 0.6369], ["O", 0.9393, 0.0858, 0.6774], ["Al", 0.0285, 0.4328, 0.9415], ["O", 0.4036, 0.3378, 0.7262], ["O", 0.4885, 0.2959, 0.9124], ["O", 0.8362, 0.5779, 0.9127], ["O", 0.3821, 0.1942, 0.6245], ["O", 0.8732, 0.0785, 0.8902], ["Al", 0.3392, 0.1636, 0.7219], ["O", 0.9744, 0.5123, 0.8214], ["O", 0.1807, 0.3415, 0.6895], ["O", 0.0695, 0.6807, 0.8695], ["O", 0.1891, 0.9082, 0.6234], ["O", 0.0142, 0.281, 0.7862], ["Al", 0.6977, 0.7734, 0.7395], ["Al", 0.7593, 0.9461, 0.6859], ["Al", 0.9124, 0.8141, 0.944], ["O", 0.8275, 0.8843, 0.9258], ["Sm", 0.1246, 0.4358, 0.6539], ["O", 0.0488, 0.8279, 0.9236], ["O", 0.0273, 0.7918, 0.6723], ["O", 0.9908, 0.5345, 0.965], ["O", 0.0177, 0.5099, 0.6263], ["O", 0.0347, 0.9529, 0.7823], ["O", 0.6618, 0.7489, 0.8773], ["O", 0.5103, 0.6944, 0.7421], ["O", 0.0898, 0.2658, 0.6264], ["Al", 0.9381, 0.6709, 0.725], ["O", 0.6615, 0.3666, 0.9621], ["O", 0.6209, 0.977, 0.6732], ["Al", 0.9602, 0.6407, 0.8394], ["O", 0.6002, 0.7995, 0.6254], ["O", 0.6685, 0.1676, 0.7105], ["O", 0.5039, 0.4875, 0.6274], ["O", 0.7793, 0.2112, 0.8161], ["O", 0.7625, 0.7718, 0.7736], ["Al", 0.7129, 0.1734, 0.9436], ["Sm", 0.189, 0.5415, 0.8693], ["Al", 0.199, 0.9907, 0.9402], ["O", 0.3046, 0.4385, 0.8881], ["Al", 0.6954, 0.8425, 0.8], ["O", 0.658, 0.4836, 0.6704], ["O", 0.7526, 0.803, 0.6705], ["O", 0.346, 0.4376, 0.8298], ["Al", 0.1572, 0.1104, 0.7692], ["O", 0.3218, 0.0073, 0.9125], ["O", 0.8772, 0.243, 0.7356], ["Al", 0.422, 0.6229, 0.8176], ["O", 0.8848, 0.6844, 0.6244], ["O", 0.332, 0.9297, 0.67], ["O", 0.7407, 0.937, 0.7222], ["Sm", 0.9895, 0.1204, 0.931], ["O", 0.0679, 0.3474, 0.8418], ["O", 0.8477, 0.9849, 0.8184], ["Al", 0.8325, 0.508, 0.9467], ["O", 0.8042, 0.5903, 0.8578], ["Al", 0.5184, 0.067, 0.6879], ["Al", 0.9534, 0.1062, 0.6399], ["Sm", 0.3475, 0.5426, 0.9289], ["O", 0.3248, 0.6058, 0.6302], ["O", 0.1921, 0.0773, 0.6968], ["O", 0.4308, 0.7442, 0.9048], ["Sm", 0.0465, 0.9998, 0.8296], ["O", 0.8316, 0.6602, 0.9641], ["O", 0.2793, 0.7729, 0.7644], ["O", 0.8391, 0.1449, 0.9618], ["O", 0.6908, 0.3694, 0.6248], ["O", 0.9702, 0.7711, 0.8177], ["Al", 0.1767, 0.3579, 0.8114], ["O", 0.2358, 0.8819, 0.9629], ["O", 0.7954, 0.0905, 0.6257], ["Sm", 0.3535, 0.4909, 0.7181], ["O", 0.4923, 0.9952, 0.6227], ["O", 0.4676, 0.465, 0.9595], ["O", 0.1408, 0.5185, 0.9147], ["Al", 0.5223, 0.793, 0.8725], ["O", 0.6168, 0.9645, 0.8633], ["O", 0.1248, 0.3551, 0.9579], ["O", 0.5118, 0.7822, 0.7957], ["O", 0.6396, 0.0982, 0.9119], ["O", 0.9825, 0.9765, 0.6257], ["O", 0.742, 0.0131, 0.7728], ["Al", 0.3217, 0.1551, 0.8985], ["Al", 0.1857, 0.9056, 0.6904], ["Al", 0.6634, 0.6236, 0.8531], ["O", 0.6187, 0.6801, 0.8228], ["Al", 0.8373, 0.3265, 0.7072], ["Al", 0.8485, 0.1284, 0.7983], ["O", 0.3911, 0.0407, 0.7145]]}, "structure_after_r2scan": {"lattice_angstrom": [[9.567, 5.524, 0.0], [-9.567, 5.524, 0.0], [0.0, 0.0, 47.771]], "sites_fractional": [["Ga", 0.0001, 0.5, 0.5882], ["Ga", 0.1704, 0.8385, 0.5864], ["Ga", 0.9981, 0.9926, 0.5857], ["Ga", 0.1559, 0.3212, 0.5884], ["Ga", 0.3302, 0.6575, 0.5905], ["Ga", 0.3368, 0.169, 0.5867], ["Ga", 0.4975, 0.4913, 0.5879], ["Ga", 0.66, 0.8235, 0.5864], ["Ga", 0.4961, 0.9966, 0.5832], ["Ga", 0.6697, 0.3346, 0.5872], ["Ga", 0.8355, 0.6626, 0.5866], ["Ga", 0.8276, 0.1585, 0.5868], ["N", 0.1705, 0.6684, 0.5754], ["N", 0.3341, 0.0027, 0.572], ["N", 0.1652, 0.162, 0.5742], ["N", 0.3267, 0.4897, 0.5752], ["N", 0.4937, 0.8251, 0.5733], ["N", 0.5027, 0.3328, 0.5728], ["N", 0.6652, 0.6606, 0.5744], ["N", 0.8294, 0.9921, 0.5735], ["N", 0.6669, 0.1654, 0.5736], ["N", 0.8359, 0.4982, 0.573], ["N", 0.0007, 0.8307, 0.5724], ["N", 0.9942, 0.3277, 0.5743], ["Ga", 0.1679, 0.667, 0.534], ["Ga", 0.3329, 0.0006, 0.5321], ["Ga", 0.167, 0.1668, 0.5332], ["Ga", 0.3323, 0.4987, 0.534], ["Ga", 0.4983, 0.831, 0.5328], ["Ga", 0.5007, 0.3338, 0.5328], ["Ga", 0.6666, 0.6655, 0.5333], ["Ga", 0.8327, 0.9989, 0.5328], ["Ga", 0.6675, 0.1678, 0.5328], ["Ga", 0.834, 0.4998, 0.5329], ["Ga", 0.0001, 0.8329, 0.5324], ["Ga", 0.9994, 0.3331, 0.5334], ["N", 0.0, 0.5, 0.5196], ["N", 0.1667, 0.8333, 0.5196], ["N", 0.0, 0.0, 0.5196], ["N", 0.1667, 0.3333, 0.5196], ["N", 0.3333, 0.6667, 0.5196], ["N", 0.3333, 0.1667, 0.5196], ["N", 0.5, 0.5, 0.5196], ["N", 0.6667, 0.8333, 0.5196], ["N", 0.5, 0.0, 0.5196], ["N", 0.6667, 0.3333, 0.5196], ["N", 0.8333, 0.6667, 0.5196], ["N", 0.8333, 0.1667, 0.5196], ["Ga", 0.0, 0.5, 0.4786], ["Ga", 0.1667, 0.8333, 0.4786], ["Ga", 0.0, 0.0, 0.4786], ["Ga", 0.1667, 0.3333, 0.4786], ["Ga", 0.3333, 0.6667, 0.4786], ["Ga", 0.3333, 0.1667, 0.4786], ["Ga", 0.5, 0.5, 0.4786], ["Ga", 0.6667, 0.8333, 0.4786], ["Ga", 0.5, 0.0, 0.4786], ["Ga", 0.6667, 0.3333, 0.4786], ["Ga", 0.8333, 0.6667, 0.4786], ["Ga", 0.8333, 0.1667, 0.4786], ["N", 0.1667, 0.6667, 0.4652], ["N", 0.3333, 1.0, 0.4652], ["N", 0.1667, 0.1667, 0.4652], ["N", 0.3333, 0.5, 0.4652], ["N", 0.5, 0.8333, 0.4652], ["N", 0.5, 0.3333, 0.4652], ["N", 0.6667, 0.6667, 0.4652], ["N", 0.8333, 1.0, 0.4652], ["N", 0.6667, 0.1667, 0.4652], ["N", 0.8333, 0.5, 0.4652], ["N", 0.0, 0.8333, 0.4652], ["N", 1.0, 0.3333, 0.4652], ["Ga", 0.1667, 0.6667, 0.4242], ["Ga", 0.3333, 1.0, 0.4242], ["Ga", 0.1667, 0.1667, 0.4242], ["Ga", 0.3333, 0.5, 0.4242], ["Ga", 0.5, 0.8333, 0.4242], ["Ga", 0.5, 0.3333, 0.4242], ["Ga", 0.6667, 0.6667, 0.4242], ["Ga", 0.8333, 1.0, 0.4242], ["Ga", 0.6667, 0.1667, 0.4242], ["Ga", 0.8333, 0.5, 0.4242], ["Ga", 0.0, 0.8333, 0.4242], ["Ga", 1.0, 0.3333, 0.4242], ["N", 0.0, 0.5, 0.4108], ["N", 0.1667, 0.8333, 0.4108], ["N", 0.0, 0.0, 0.4108], ["N", 0.1667, 0.3333, 0.4108], ["N", 0.3333, 0.6667, 0.4108], ["N", 0.3333, 0.1667, 0.4108], ["N", 0.5, 0.5, 0.4108], ["N", 0.6667, 0.8333, 0.4108], ["N", 0.5, 0.0, 0.4108], ["N", 0.6667, 0.3333, 0.4108], ["N", 0.8333, 0.6667, 0.4108], ["N", 0.8333, 0.1667, 0.4108], ["Ga", 0.0, 0.5, 0.3699], ["Ga", 0.1667, 0.8333, 0.3699], ["Ga", 0.0, 0.0, 0.3699], ["Ga", 0.1667, 0.3333, 0.3699], ["Ga", 0.3333, 0.6667, 0.3699], ["Ga", 0.3333, 0.1667, 0.3699], ["Ga", 0.5, 0.5, 0.3699], ["Ga", 0.6667, 0.8333, 0.3699], ["Ga", 0.5, 0.0, 0.3699], ["Ga", 0.6667, 0.3333, 0.3699], ["Ga", 0.8333, 0.6667, 0.3699], ["Ga", 0.8333, 0.1667, 0.3699], ["N", 0.1667, 0.6667, 0.3565], ["N", 0.3333, 1.0, 0.3565], ["N", 0.1667, 0.1667, 0.3565], ["N", 0.3333, 0.5, 0.3565], ["N", 0.5, 0.8333, 0.3565], ["N", 0.5, 0.3333, 0.3565], ["N", 0.6667, 0.6667, 0.3565], ["N", 0.8333, 1.0, 0.3565], ["N", 0.6667, 0.1667, 0.3565], ["N", 0.8333, 0.5, 0.3565], ["N", 0.0, 0.8333, 0.3565], ["N", 1.0, 0.3333, 0.3565], ["H", 0.3333, 1.0, 0.3351], ["H", 0.1667, 0.1667, 0.3351], ["H", 0.3333, 0.5, 0.3351], ["H", 0.5, 0.8333, 0.3351], ["H", 0.6667, 0.6667, 0.3351], ["H", 0.6667, 0.1667, 0.3351], ["H", 0.8333, 0.5, 0.3351], ["H", 0.0, 0.8333, 0.3351], ["H", 1.0, 0.3333, 0.3351], ["Ga", 0.0019, 0.5082, 0.0024], ["Ga", 0.1773, 0.8385, 0.9985], ["Ga", 0.0052, 0.9993, 0.0004], ["Ga", 0.1628, 0.3379, 0.999], ["Ga", 0.3366, 0.672, 0.997], ["Ga", 0.3312, 0.1639, 0.0012], ["Ga", 0.4929, 0.4965, 0.9984], ["Ga", 0.6642, 0.836, 0.0059], ["Ga", 0.5049, 0.0094, 0.9996], ["Ga", 0.6639, 0.3363, 0.0025], ["Ga", 0.8356, 0.6693, 0.0027], ["Ga", 0.8364, 0.1748, 0.9996], ["N", 0.1723, 0.6714, 0.0133], ["N", 0.339, 0.0037, 0.0148], ["N", 0.1655, 0.1708, 0.013], ["N", 0.3323, 0.5031, 0.0126], ["N", 0.5004, 0.8394, 0.0136], ["N", 0.4975, 0.3353, 0.0142], ["N", 0.6629, 0.6667, 0.0127], ["N", 0.8358, 0.0039, 0.012], ["N", 0.6723, 0.1739, 0.0143], ["N", 0.831, 0.5018, 0.0149], ["N", 0.0055, 0.8342, 0.014], ["N", 0.9988, 0.3381, 0.0144], ["Ga", 0.1685, 0.6683, 0.0539], ["Ga", 0.334, 0.0002, 0.0546], ["Ga", 0.1671, 0.1682, 0.054], ["Ga", 0.3328, 0.5006, 0.0534], ["Ga", 0.4974, 0.8338, 0.0546], ["Ga", 0.4991, 0.3334, 0.0546], ["Ga", 0.6652, 0.6646, 0.0547], ["Ga", 0.8353, 0.0023, 0.0545], ["Ga", 0.6672, 0.1672, 0.0546], ["Ga", 0.8331, 0.4995, 0.0552], ["Ga", 0.0023, 0.8338, 0.0544], ["Ga", 0.0003, 0.334, 0.0546], ["N", 0.0, 0.5, 0.0678], ["N", 0.1667, 0.8333, 0.0678], ["N", 0.0, 0.0, 0.0678], ["N", 0.1667, 0.3333, 0.0678], ["N", 0.3333, 0.6667, 0.0678], ["N", 0.3333, 0.1667, 0.0678], ["N", 0.5, 0.5, 0.0678], ["N", 0.6667, 0.8333, 0.0678], ["N", 0.5, 0.0, 0.0678], ["N", 0.6667, 0.3333, 0.0678], ["N", 0.8333, 0.6667, 0.0678], ["N", 0.8333, 0.1667, 0.0678], ["Ga", 0.0, 0.5, 0.1087], ["Ga", 0.1667, 0.8333, 0.1087], ["Ga", 0.0, 0.0, 0.1087], ["Ga", 0.1667, 0.3333, 0.1087], ["Ga", 0.3333, 0.6667, 0.1087], ["Ga", 0.3333, 0.1667, 0.1087], ["Ga", 0.5, 0.5, 0.1087], ["Ga", 0.6667, 0.8333, 0.1087], ["Ga", 0.5, 0.0, 0.1087], ["Ga", 0.6667, 0.3333, 0.1087], ["Ga", 0.8333, 0.6667, 0.1087], ["Ga", 0.8333, 0.1667, 0.1087], ["N", 0.1667, 0.6667, 0.1221], ["N", 0.3333, 1.0, 0.1221], ["N", 0.1667, 0.1667, 0.1221], ["N", 0.3333, 0.5, 0.1221], ["N", 0.5, 0.8333, 0.1221], ["N", 0.5, 0.3333, 0.1221], ["N", 0.6667, 0.6667, 0.1221], ["N", 0.8333, 1.0, 0.1221], ["N", 0.6667, 0.1667, 0.1221], ["N", 0.8333, 0.5, 0.1221], ["N", 0.0, 0.8333, 0.1221], ["N", 1.0, 0.3333, 0.1221], ["Ga", 0.1667, 0.6667, 0.1631], ["Ga", 0.3333, 1.0, 0.1631], ["Ga", 0.1667, 0.1667, 0.1631], ["Ga", 0.3333, 0.5, 0.1631], ["Ga", 0.5, 0.8333, 0.1631], ["Ga", 0.5, 0.3333, 0.1631], ["Ga", 0.6667, 0.6667, 0.1631], ["Ga", 0.8333, 1.0, 0.1631], ["Ga", 0.6667, 0.1667, 0.1631], ["Ga", 0.8333, 0.5, 0.1631], ["Ga", 0.0, 0.8333, 0.1631], ["Ga", 1.0, 0.3333, 0.1631], ["N", 0.0, 0.5, 0.1765], ["N", 0.1667, 0.8333, 0.1765], ["N", 0.0, 0.0, 0.1765], ["N", 0.1667, 0.3333, 0.1765], ["N", 0.3333, 0.6667, 0.1765], ["N", 0.3333, 0.1667, 0.1765], ["N", 0.5, 0.5, 0.1765], ["N", 0.6667, 0.8333, 0.1765], ["N", 0.5, 0.0, 0.1765], ["N", 0.6667, 0.3333, 0.1765], ["N", 0.8333, 0.6667, 0.1765], ["N", 0.8333, 0.1667, 0.1765], ["Ga", 0.0, 0.5, 0.2175], ["Ga", 0.1667, 0.8333, 0.2175], ["Ga", 0.0, 0.0, 0.2175], ["Ga", 0.1667, 0.3333, 0.2175], ["Ga", 0.3333, 0.6667, 0.2175], ["Ga", 0.3333, 0.1667, 0.2175], ["Ga", 0.5, 0.5, 0.2175], ["Ga", 0.6667, 0.8333, 0.2175], ["Ga", 0.5, 0.0, 0.2175], ["Ga", 0.6667, 0.3333, 0.2175], ["Ga", 0.8333, 0.6667, 0.2175], ["Ga", 0.8333, 0.1667, 0.2175], ["N", 0.1667, 0.6667, 0.2309], ["N", 0.3333, 1.0, 0.2309], ["N", 0.1667, 0.1667, 0.2309], ["N", 0.3333, 0.5, 0.2309], ["N", 0.5, 0.8333, 0.2309], ["N", 0.5, 0.3333, 0.2309], ["N", 0.6667, 0.6667, 0.2309], ["N", 0.8333, 1.0, 0.2309], ["N", 0.6667, 0.1667, 0.2309], ["N", 0.8333, 0.5, 0.2309], ["N", 0.0, 0.8333, 0.2309], ["N", 1.0, 0.3333, 0.2309], ["H", 0.3333, 1.0, 0.2522], ["H", 0.1667, 0.1667, 0.2522], ["H", 0.3333, 0.5, 0.2522], ["H", 0.5, 0.8333, 0.2522], ["H", 0.6667, 0.6667, 0.2522], ["H", 0.6667, 0.1667, 0.2522], ["H", 0.8333, 0.5, 0.2522], ["H", 0.0, 0.8333, 0.2522], ["H", 1.0, 0.3333, 0.2522], ["O", 0.2444, 0.5167, 0.7964], ["O", 0.0863, 0.154, 0.738], ["O", 0.9162, 0.3475, 0.6748], ["O", 0.9298, 0.8555, 0.8739], ["Al", 0.8877, 0.3125, 0.8351], ["Al", 0.964, 0.7317, 0.8921], ["Al", 0.7926, 0.8738, 0.8885], ["O", 0.9355, 0.6447, 0.7622], ["Sm", 0.0846, 0.551, 0.7752], ["Al", 0.5357, 0.3354, 0.645], ["Al", 0.0263, 0.2701, 0.7485], ["O", 0.7614, 0.6766, 0.7185], ["Al", 0.6874, 0.05, 0.7386], ["Al", 0.6595, 0.624, 0.6852], ["Al", 0.0886, 0.1475, 0.6988], ["O", 0.7879, 0.2665, 0.8669], ["O", 0.4797, 0.5926, 0.6792], ["Al", 0.3031, 0.9077, 0.7438], ["O", 0.2748, 0.1671, 0.8634], ["O", 0.1202, 0.7942, 0.722], ["Al", 0.3553, 0.3516, 0.8597], ["O", 0.4993, 0.9456, 0.7467], ["O", 0.4982, 0.1747, 0.6646], ["Al", 0.4465, 0.7841, 0.7627], ["Al", 0.913, 0.7598, 0.7831], ["Al", 0.4908, 0.6311, 0.6423], ["Sm", 0.4219, 0.8918, 0.9271], ["O", 0.3674, 0.6641, 0.8473], ["O", 0.561, 0.044, 0.9632], ["O", 0.3382, 0.1549, 0.9632], ["Sm", 0.8617, 0.5141, 0.6565], ["O", 0.1776, 0.1843, 0.8001], ["O", 0.1771, 0.1237, 0.9203], ["Al", 0.0128, 0.8406, 0.6378], ["O", 0.3718, 0.6919, 0.96], ["O", 0.8721, 0.493, 0.7107], ["Sm", 0.6885, 0.3837, 0.8869], ["O", 0.5359, 0.4309, 0.8633], ["O", 0.0102, 0.9725, 0.9625], ["O", 0.142, 0.4445, 0.741], ["Al", 0.3651, 0.0324, 0.64], ["Al", 0.4766, 0.3073, 0.9488], ["O", 0.2716, 0.0522, 0.7545], ["O", 0.8238, 0.3669, 0.9276], ["Al", 0.7064, 0.0948, 0.8823], ["Al", 0.619, 0.9633, 0.6362], ["O", 0.9318, 0.0716, 0.6768], ["Al", 0.9859, 0.3825, 0.9445], ["O", 0.4019, 0.318, 0.7257], ["O", 0.4756, 0.2877, 0.9128], ["O", 0.8234, 0.592, 0.9127], ["O", 0.3781, 0.1898, 0.6243], ["O", 0.8425, 0.0546, 0.8875], ["Al", 0.3305, 0.1439, 0.7212], ["O", 0.9691, 0.4929, 0.8246], ["O", 0.1769, 0.3214, 0.6888], ["O", 0.0537, 0.6687, 0.8715], ["O", 0.1856, 0.9073, 0.6227], ["O", 0.0025, 0.2575, 0.785], ["Al", 0.6935, 0.7664, 0.7399], ["Al", 0.7519, 0.9328, 0.6849], ["Al", 0.8998, 0.811, 0.9433], ["O", 0.8056, 0.8736, 0.9257], ["Sm", 0.1332, 0.4417, 0.6554], ["O", 0.0397, 0.8296, 0.9232], ["O", 0.0245, 0.7821, 0.6709], ["O", 0.9815, 0.5178, 0.9642], ["O", 0.0147, 0.5036, 0.6258], ["O", 0.022, 0.9374, 0.7819], ["O", 0.6346, 0.7267, 0.8767], ["O", 0.5071, 0.687, 0.7423], ["O", 0.0895, 0.2657, 0.6261], ["Al", 0.9267, 0.6571, 0.7254], ["O", 0.6492, 0.3385, 0.9623], ["O", 0.6156, 0.9677, 0.6724], ["Al", 0.9502, 0.6246, 0.8404], ["O", 0.602, 0.8016, 0.6244], ["O", 0.6567, 0.1549, 0.71], ["O", 0.5021, 0.4876, 0.6268], ["O", 0.7663, 0.1942, 0.8131], ["O", 0.7527, 0.7546, 0.7739], ["Al", 0.692, 0.2, 0.9447], ["Sm", 0.1638, 0.51, 0.8696], ["Al", 0.192, 0.9831, 0.9398], ["O", 0.2969, 0.4179, 0.8866], ["Al", 0.6817, 0.8207, 0.8001], ["O", 0.6441, 0.4719, 0.6707], ["O", 0.7395, 0.7869, 0.6693], ["O", 0.3343, 0.4183, 0.8286], ["Al", 0.1477, 0.0915, 0.7683], ["O", 0.3118, 0.9982, 0.9116], ["O", 0.8639, 0.2242, 0.7351], ["Al", 0.4088, 0.6024, 0.8165], ["O", 0.8828, 0.6844, 0.6233], ["O", 0.3257, 0.9141, 0.6683], ["O", 0.7329, 0.9247, 0.7211], ["Sm", 0.9871, 0.1267, 0.9262], ["O", 0.0509, 0.3127, 0.8398], ["O", 0.8293, 0.9652, 0.8184], ["Al", 0.8367, 0.5181, 0.9449], ["O", 0.7913, 0.577, 0.8567], ["Al", 0.5099, 0.053, 0.6873], ["Al", 0.9523, 0.1072, 0.6399], ["Sm", 0.3166, 0.4997, 0.9303], ["O", 0.3299, 0.6116, 0.6288], ["O", 0.1846, 0.0604, 0.6958], ["O", 0.365, 0.6888, 0.9026], ["Sm", 0.0419, 0.9908, 0.8304], ["O", 0.8294, 0.6577, 0.9643], ["O", 0.2711, 0.7554, 0.7635], ["O", 0.8495, 0.2046, 0.9601], ["O", 0.6833, 0.3639, 0.6247], ["O", 0.969, 0.7558, 0.8178], ["Al", 0.1665, 0.3367, 0.8099], ["O", 0.2259, 0.8724, 0.9622], ["O", 0.7944, 0.0911, 0.6252], ["Sm", 0.3466, 0.4738, 0.7195], ["O", 0.4906, 0.9945, 0.622], ["O", 0.4676, 0.4544, 0.9605], ["O", 0.0771, 0.3969, 0.9139], ["Al", 0.4841, 0.7535, 0.8739], ["O", 0.5602, 0.9311, 0.8769], ["O", 0.1263, 0.3485, 0.9618], ["O", 0.5, 0.7669, 0.7959], ["O", 0.6297, 0.1218, 0.9125], ["O", 0.9804, 0.9763, 0.6254], ["O", 0.7292, 0.9908, 0.7714], ["Al", 0.3148, 0.1467, 0.8977], ["Al", 0.1819, 0.891, 0.69], ["Al", 0.6467, 0.6027, 0.8526], ["O", 0.6046, 0.6593, 0.8222], ["Al", 0.8274, 0.3126, 0.7071], ["Al", 0.8349, 0.1064, 0.7969], ["O", 0.3753, 0.0161, 0.7131]]}, "definitions": "The barrier for holes is the channel's valence edge less the insulator's, and that for electrons is the insulator's conduction edge less the channel's. By our own rule, the glass's valence edge passes over one filled level for every 20 anions, which in oxides usually puts it 0.2 to 0.7 eV under the highest, and with nitrogen can put it further. Its conduction edge passes over up to as many empty levels that are spread over fewer than ten atoms.", "run_times": ["r²SCAN and HSE06 on the channel's crystal in our DFT code (4 atoms): 11 s on 16 vCPUs (Intel Xeon).", "melt, quench and vibrations of the glass with PET-MAD, 6 runs (115 atoms): 1,378 to 2,561 s each on 4 vCPUs (AMD EPYC).", "r²SCAN relaxation of the glass in our DFT code, 6 runs (115 atoms): 91 to 213 s each on 16 vCPUs (AMD EPYC, Intel Xeon).", "levels of the glass in our DFT code, once with HSE06 and twice with dielectric-dependent PBE0, 6 runs (115 atoms): 148 to 347 s each on 16 vCPUs (AMD EPYC, Intel Xeon).", "melt and quench of the insulator on the channel with PET-MAD, 10 runs (302 atoms): 1,147 to 1,619 s each on 16 vCPUs (AMD EPYC, Intel Xeon).", "r²SCAN relaxation of the stack in our DFT code, 10 runs (392 atoms): 365 to 788 s each on 16 vCPUs (AMD EPYC, Intel Xeon)."]}